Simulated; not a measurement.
{"material": "amorphous Si₆₇Ta₁₇Y₁₀Al₆ oxide", "family": "silicate, aluminate and oxynitride glasses", "design": {"Al": 6, "Mg": 0, "Sr": 0, "La": 0, "Y": 10, "Sc": 0, "Ta": 17, "Ti": 0, "nitrogen": 0}, "nominal_atomic_percent": {"Si": 22.3, "Ta": 5.66, "Y": 3.33, "Al": 2.0, "O": 66.72}, "method": "A learned potential (a NEP fitted to r²SCAN) cooled 15 melts of about 400 atoms from 3873 K at 7 K/ps in LAMMPS. Its dynamics became unstable in 1 more. Anions were kept from pairing in the melts, and any percentage of N in the name is of the anions. The densities and neighbours are the potential's, at 300 K, over the 15 that stayed amorphous. The mean coordination counts the anions around a cation, which lie within 2.4 Å of Al, 2.1 Å of Si, 2.6 Å of Ta and 3 Å of Y. The neighbours are counted in the same way. The rest are means over small cells, which the potential quenched faster. r²SCAN in the DFT code relaxed the atoms without spin, in a cell whose volume the potential had set, and HSE06 was run on the result. A gap lies between a cell's highest filled and lowest empty levels at Γ, so tail and defect states count. The formation energy is from the elements' crystals and O₂ and N₂ molecules, with no correction. The quench is many orders of magnitude faster than any real melt's, and the glass has no hydrogen or pores, so a deposited film may be denser or lighter. This composition may crystallise or unmix when it is really melted.", "check_against_measurements": {"summary": "This method's density was compared with 56 measurements on bulk silicate, aluminate and oxynitride glasses, of which 23 were new after the potential's last refit. It was 4% low on average and 11% low at worst, in the only glass with Ta, and a change between two glasses was off by 3.7% (root mean square). Only one glass had Ti, and every one with nitrogen also had Mg, Sr, Sc, Y or La. The number density is the same quantity over the known mean mass, so it has the same errors. No deposited film was compared, and nor was any gap, formation energy or coordination number.", "properties": {"density": {"bar": "met", "least_change_taken_as_resolved": "8%"}, "number density": {"bar": "met", "least_change_taken_as_resolved": "8%"}}}, "density_g_per_cm3": {"mean": 3.397, "standard_error": 0.012}, "atoms_per_nm3": {"mean": 66.643, "standard_error": 0.234}, "mean_coordination": {"mean": 4.439, "standard_error": 0.009}, "formation_energy_ev_per_atom": {"mean": -2.994, "standard_error": 0.006}, "r2scan_gap_ev": {"mean": 4.082, "standard_error": 0.146}, "hse06_gap_ev": {"mean": 5.233, "standard_error": 0.139}, "each_glass_density_g_per_cm3": [3.451, 3.364, 3.408, 3.429, 3.39, 3.459, 3.322, 3.374, 3.33, 3.376, 3.504, 3.393, 3.385, 3.393, 3.382], "neighbours": {"Al": {"O": {"number": 4.133, "distance_angstrom": 1.777}}, "Si": {"O": {"number": 4.001, "distance_angstrom": 1.627}}, "Ta": {"O": {"number": 5.188, "distance_angstrom": 1.961}}, "Y": {"O": {"number": 6.281, "distance_angstrom": 2.374}}}, "small_cells": {"asked": 6, "relaxed": 6, "with_hse06": 6, "whose_relaxation_ended_early": 0, "with_crystalline_order": 0}, "run_times": ["a learned potential's quench at 7 K/ps in LAMMPS, 4 melts to a run, 4 runs (399 to 400 atoms): 3,633 to 3,840 s each on 4 vCPUs (AMD EPYC).", "a learned potential's quench of 6 small cells in LAMMPS (78 atoms): 225 s on 4 vCPUs (AMD EPYC).", "r²SCAN relaxation, 6 runs (78 to 81 atoms): 35 to 123 s each on 16 vCPUs (Intel Xeon).", "r²SCAN single point, 6 runs (78 to 81 atoms): 11 to 20 s each on 16 vCPUs (AMD EPYC, Intel Xeon).", "HSE06 single point, 6 runs (78 to 81 atoms): 27 to 43 s each on 16 vCPUs (Intel Xeon)."]}